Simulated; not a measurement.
{"formula": "HfO2", "crystal": "monoclinic HfO2", "space_group": "P2_1/c", "property": "how much a point defect lowers the lattice thermal conductivity", "of": {"defect": "Se on O's site", "site": "4e (0.4295, 0.1655, 0.6568)", "charge": 0, "unpaired_electrons": 0, "guest's_distance_from_that_site_in_r²SCAN_Å": 0.8, "masses_amu": {"Se": 79.0, "O": 16.0}, "1e20_per_cm3_as_percent_of_the_atoms": 0.11}, "series": ["Defects on O's site in monoclinic HfO2, at a charge of 0, as scatterers of heat", "Se on O's site in monoclinic HfO2, at each charge, as a scatterer of heat", "Se on O's site in different crystals, at a charge of 0, as a scatterer of heat"], "method": {"programs": "VASP 6.6.1 for the forces, phono3py 4.13 for three-phonon scattering and the Boltzmann equation, FourPhonon 1.3 for four-phonon scattering, and our own scripts for the sum over the three lowest branches, isotope scattering (by Tamura's formula), relaxations, force constants and T-matrix", "steps": ["The defect's spin and starting structure were taken from a separate search of ours in VASP, among several structures. By that search's energies in r²SCAN, set against HSE06's band edges, this is its stable charge for Fermi levels from 2.19 to 5.53 eV above the valence-band top, in a gap of 5.68 eV.", "It was relaxed in r²SCAN in supercells of 72 and 144 sites, and from r²SCAN's structure in HSE06 and in PBEsol in 72, each at that method's own lattice constants. Its distances and stretching constants are given for the large supercell in r²SCAN, and for the small one in the other two.", "In each of those, force constants were calculated for the guest and its first neighbours, and for any far-moved or spin-bearing atoms and their neighbours, by moves of ±0.02 Å, with symmetry used for equivalent atoms. In r²SCAN's small supercell that was done for the nearest 23 atoms, out to about the second neighbours, and every method takes the outer ones' part from there. HSE06 and PBEsol take the change from the small supercell to the large one from r²SCAN. Further out, to about 9 Å, the change in the force constants comes from the defect's strain and the pure crystal's third-order constants.", "Each phonon's rate of scattering is the T-matrix's, which holds to all orders for one defect in an endless crystal (after Mingo and others, 2010). It's averaged over the defect's orientations, multiplied by the concentration, and added to the phonon's other rates. A rate that is given for a frequency is a weighted mean over the phonons within about 12% of it, each scaled to it as the fourth power (or within about 20% and as the square, for the pure crystal's). So near a sharp resonance it can be far from the rate at that very frequency. Mass and bonds interfere, so their separate parts don't add up to the whole. A resonance here is a frequency at which one scattering channel's phase shift rises through an odd multiple of π/2, where that channel scatters as strongly as it can. It may be sharp or very broad, and is counted only if the shift goes on by at least 0.1π before it falls back. The shifts are found with the crystal's spectrum smoothed over about 0.2% of its highest frequency, so a resonance that needs a sharper feature of that spectrum, such as a flat band's edge, isn't counted. In 200 tests on coarser grids of frequencies and wavevectors, 96% gave the same result within 3%. In the others the lowest resonance moved by up to 60%, or was found on only one grid.", "The pure crystal was relaxed in each method, at 0 K and with no thermal expansion. HSE06's was relaxed in r²SCAN with the hybrid's change in the forces and stress added, as found in a supercell of 72 atoms.", "Its harmonic force constants come from moving each atom by ±0.02 Å, in r²SCAN in a supercell of 144 atoms. HSE06's and PBEsol's are those, plus the method's own difference from r²SCAN in 72 atoms. Each supercell has one k-point, away from Γ, and a cutoff of 420 eV. The dipoles' long-range part has VASP's Born charges in PBEsol, and the electronic permittivity in r²SCAN from our DFT code. It's multiplied by 1.03 in HSE06 and 0.92 in PBEsol, as fitted to their distant force constants.", "Its third- and fourth-order constants were fitted to the forces in small, randomly shaken supercells, in r²SCAN and in PBEsol. HSE06 has no fit of its own. It takes r²SCAN's, with the third order multiplied by 1.02, the ratio of the two methods' cubic forces in one shaken supercell.", "The conductivity is the lattice's alone, with three-phonon, four-phonon and natural isotope scattering, and is a mean over directions unless one is named. Relaxation times were summed over a mesh of 2,197 wavevectors, except in the three lowest branches, which our own script summed over 6,000 distinct ones that crowd towards Γ. There the three- and four-phonon rates are interpolated, with the three-phonon ones near Γ calculated on meshes two and four times as fine. For longer waves than were calculated, both are taken to fall as the square of the frequency. What the full solution of the Boltzmann equation adds to the relaxation times' result was taken from a mesh of 125 wavevectors, and the tunnelling between branches was added."], "known_error": "This method missed our pass mark against measurements at 300 K. For 11 impurities that give few free carriers, r²SCAN's added thermal resistivity is typically off by a factor of 1.6, either way, where the mark was 1.5. The worst three are off by 2.5 to 3, and the conductivity itself typically by 22%. Of 21 pairs of their samples that differ clearly, 15 are in the right order. A twelfth impurity gave no result. No oxide is in that check. The change in the force constants is cut off beyond the nearest atoms, in every method alike. Against r²SCAN's own forces for a frozen sound wave, on ten dopants, that put the bonds' part of the scattering off by about 10% in the middle of the acoustic band, and by a typical factor of 1.5 (2.7 at worst) at the lowest frequencies tested, either way. Against published calculations of 12 defects, r²SCAN's added resistivity is within 40% for nine. For three shallow dopants it's about two to four times smaller than theirs, which we haven't explained."}, "results": {"r²SCAN": {"mean_conductivity_at_300_K_W_per_m_K": {"pure": 13.1, "1e17 per cm³": 13.1, "1e18 per cm³": 13.0, "1e19 per cm³": 12.7, "1e20 per cm³": 10.4, "1e21 per cm³": 5.62}, "defects_per_cm3_that_lower_it_by": {"a tenth": 3.9e+19, "half": 6.4e+20}, "with_1e20_defects_per_cm3": {"fall_at_300_K_percent": 20, "added_thermal_resistivity_at_300_K_m_K_per_kW": 19, "conductivity_at_300_K_with_part_of_the_scattering_W_per_m_K": {"the change of mass alone": 12.5, "the change of the bonds alone": 10.6}, "other_conductivities_W_per_m_K": {"along a, at 300 K": {"pure": 13.1, "with_defects": 10.4}, "along b, at 300 K": {"pure": 14.9, "with_defects": 11.8}, "across a and b, at 300 K": {"pure": 11.2, "with_defects": 9.06}, "at 200 K": {"pure": 21.7, "with_defects": 15.1}, "at 400 K": {"pure": 9.51, "with_defects": 8.09}, "at 600 K": {"pure": 6.32, "with_defects": 5.71}, "with boundaries that limit free paths to 20 nm, at 300 K": {"pure": 5.41, "with_defects": 4.53}, "with boundaries that limit free paths to 100 nm, at 300 K": {"pure": 8.42, "with_defects": 6.63}, "with boundaries that limit free paths to 1000 nm, at 300 K": {"pure": 11.4, "with_defects": 8.86}}, "below_which_half_of_the_heat_is_carried_by_relaxation_times_at_300_K": {"frequency_THz": {"pure": 2.3}, "free_path_nm": {"pure": 41}}, "mean_scattering_rates_of_phonons_at_300_K_per_ns": {"1.5 THz": {"by_the_defects": 4.1, "by_their_mass_alone": 0.21, "by_their_bonds_alone": 3.9, "in_the_pure_crystal": 40}, "2 THz": {"by_the_defects": 19, "by_their_mass_alone": 0.88, "by_their_bonds_alone": 17, "in_the_pure_crystal": 61}, "3 THz": {"by_the_defects": 79, "by_their_mass_alone": 21, "by_their_bonds_alone": 67, "in_the_pure_crystal": 120}, "4 THz": {"by_the_defects": 79, "by_their_mass_alone": 14, "by_their_bonds_alone": 77, "in_the_pure_crystal": 180}, "6 THz": {"by_the_defects": 130, "by_their_mass_alone": 29, "by_their_bonds_alone": 130, "in_the_pure_crystal": 330}, "8 THz": {"by_the_defects": 130, "by_their_mass_alone": 43, "by_their_bonds_alone": 140, "in_the_pure_crystal": 670}}}, "lowest_resonance": {"frequency_THz": 3.0}, "the_guest's_neighbours": [{"to": "1 Hf", "distance_Å": 2.44, "stretching_constant_eV_per_Å2": 12.3}, {"to": "1 Hf", "distance_Å": 2.44, "stretching_constant_eV_per_Å2": 13.2}, {"to": "1 Hf", "distance_Å": 2.64, "stretching_constant_eV_per_Å2": 5.2}, {"to": "1 O", "distance_Å": 2.67, "stretching_constant_eV_per_Å2": 4.3}, {"to": "1 O", "distance_Å": 2.75, "stretching_constant_eV_per_Å2": 4.1}, {"to": "1 O", "distance_Å": 2.92}], "O's_neighbours_in_the_pure_crystal": [{"to": "1 Hf", "distance_Å": 2.03, "stretching_constant_eV_per_Å2": 7.6}, {"to": "1 Hf", "distance_Å": 2.04, "stretching_constant_eV_per_Å2": 6.7}, {"to": "1 Hf", "distance_Å": 2.13, "stretching_constant_eV_per_Å2": 3.9}, {"to": "1 O", "distance_Å": 2.52, "stretching_constant_eV_per_Å2": 4.9}, {"to": "1 O", "distance_Å": 2.56, "stretching_constant_eV_per_Å2": 4.6}], "principal_stiffnesses_against_moving_that_atom_alone_eV_per_Å2": {"Se": [8.5, 12.7, 33.1], "O in the pure crystal": [5.1, 15.2, 26.8]}}, "HSE06": {"mean_conductivity_at_300_K_W_per_m_K": {"pure": 13.0, "1e17 per cm³": 13.0, "1e18 per cm³": 13.0, "1e19 per cm³": 12.6, "1e20 per cm³": 10.4, "1e21 per cm³": 5.6}, "defects_per_cm3_that_lower_it_by": {"a tenth": 3.8e+19, "half": 6.3e+20}, "with_1e20_defects_per_cm3": {"fall_at_300_K_percent": 20, "added_thermal_resistivity_at_300_K_m_K_per_kW": 20, "conductivity_at_300_K_with_part_of_the_scattering_W_per_m_K": {"the change of mass alone": 12.5, "the change of the bonds alone": 10.6}, "other_conductivities_W_per_m_K": {"along a, at 300 K": {"pure": 13.2, "with_defects": 10.5}, "along b, at 300 K": {"pure": 14.6, "with_defects": 11.5}, "across a and b, at 300 K": {"pure": 11.4, "with_defects": 9.15}, "at 200 K": {"pure": 21.7, "with_defects": 15.1}, "at 400 K": {"pure": 9.49, "with_defects": 8.05}, "at 600 K": {"pure": 6.31, "with_defects": 5.71}, "with boundaries that limit free paths to 20 nm, at 300 K": {"pure": 5.4, "with_defects": 4.52}, "with boundaries that limit free paths to 100 nm, at 300 K": {"pure": 8.4, "with_defects": 6.59}, "with boundaries that limit free paths to 1000 nm, at 300 K": {"pure": 11.3, "with_defects": 8.82}}, "below_which_half_of_the_heat_is_carried_by_relaxation_times_at_300_K": {"frequency_THz": {"pure": 2.3}, "free_path_nm": {"pure": 41}}, "mean_scattering_rates_of_phonons_at_300_K_per_ns": {"1.5 THz": {"by_the_defects": 4.0, "by_their_mass_alone": 0.19, "by_their_bonds_alone": 3.8, "in_the_pure_crystal": 40}, "2 THz": {"by_the_defects": 19, "by_their_mass_alone": 0.82, "by_their_bonds_alone": 17, "in_the_pure_crystal": 61}, "3 THz": {"by_the_defects": 82, "by_their_mass_alone": 21, "by_their_bonds_alone": 69, "in_the_pure_crystal": 120}, "4 THz": {"by_the_defects": 80, "by_their_mass_alone": 14, "by_their_bonds_alone": 78, "in_the_pure_crystal": 190}, "6 THz": {"by_the_defects": 130, "by_their_mass_alone": 28, "by_their_bonds_alone": 130, "in_the_pure_crystal": 330}, "8 THz": {"by_the_defects": 130, "by_their_mass_alone": 41, "by_their_bonds_alone": 130, "in_the_pure_crystal": 670}}}, "lowest_resonance": {"frequency_THz": 3.0}, "the_guest's_neighbours": [{"to": "1 Hf", "distance_Å": 2.44, "stretching_constant_eV_per_Å2": 13.3}, {"to": "1 Hf", "distance_Å": 2.45, "stretching_constant_eV_per_Å2": 12.0}, {"to": "1 Hf", "distance_Å": 2.65, "stretching_constant_eV_per_Å2": 5.0}, {"to": "1 O", "distance_Å": 2.65, "stretching_constant_eV_per_Å2": 4.5}, {"to": "1 O", "distance_Å": 2.74, "stretching_constant_eV_per_Å2": 4.1}, {"to": "1 O"}], "O's_neighbours_in_the_pure_crystal": [{"to": "1 Hf", "distance_Å": 2.03, "stretching_constant_eV_per_Å2": 7.2}, {"to": "1 Hf", "distance_Å": 2.04, "stretching_constant_eV_per_Å2": 6.5}, {"to": "1 Hf", "distance_Å": 2.12, "stretching_constant_eV_per_Å2": 4.1}, {"to": "1 O", "distance_Å": 2.52, "stretching_constant_eV_per_Å2": 5.0}, {"to": "1 O", "distance_Å": 2.55, "stretching_constant_eV_per_Å2": 5.0}], "principal_stiffnesses_against_moving_that_atom_alone_eV_per_Å2": {"Se": [8.6, 12.8, 33.1], "O in the pure crystal": [5.2, 15.7, 27.0]}}, "PBEsol": {"mean_conductivity_at_300_K_W_per_m_K": {"pure": 13.2, "1e17 per cm³": 13.2, "1e18 per cm³": 13.2, "1e19 per cm³": 12.8, "1e20 per cm³": 10.6, "1e21 per cm³": 5.8}, "defects_per_cm3_that_lower_it_by": {"a tenth": 4.1e+19, "half": 6.7e+20}, "with_1e20_defects_per_cm3": {"fall_at_300_K_percent": 20, "added_thermal_resistivity_at_300_K_m_K_per_kW": 18, "conductivity_at_300_K_with_part_of_the_scattering_W_per_m_K": {"the change of mass alone": 12.6, "the change of the bonds alone": 10.8}, "other_conductivities_W_per_m_K": {"along a, at 300 K": {"pure": 13.0, "with_defects": 10.5}, "along b, at 300 K": {"pure": 15.4, "with_defects": 12.3}, "across a and b, at 300 K": {"pure": 11.3, "with_defects": 9.16}, "at 200 K": {"pure": 22.2, "with_defects": 15.7}, "at 400 K": {"pure": 9.56, "with_defects": 8.18}, "at 600 K": {"pure": 6.33, "with_defects": 5.75}, "with boundaries that limit free paths to 20 nm, at 300 K": {"pure": 5.37, "with_defects": 4.51}, "with boundaries that limit free paths to 100 nm, at 300 K": {"pure": 8.44, "with_defects": 6.69}, "with boundaries that limit free paths to 1000 nm, at 300 K": {"pure": 11.4, "with_defects": 9.0}}, "below_which_half_of_the_heat_is_carried_by_relaxation_times_at_300_K": {"frequency_THz": {"pure": 2.3}, "free_path_nm": {"pure": 42}}, "mean_scattering_rates_of_phonons_at_300_K_per_ns": {"1.5 THz": {"by_the_defects": 4.1, "by_their_mass_alone": 0.22, "by_their_bonds_alone": 3.8, "in_the_pure_crystal": 40}, "2 THz": {"by_the_defects": 18, "by_their_mass_alone": 1.0, "by_their_bonds_alone": 16, "in_the_pure_crystal": 60}, "3 THz": {"by_the_defects": 71, "by_their_mass_alone": 22, "by_their_bonds_alone": 61, "in_the_pure_crystal": 120}, "4 THz": {"by_the_defects": 74, "by_their_mass_alone": 12, "by_their_bonds_alone": 72, "in_the_pure_crystal": 180}, "6 THz": {"by_the_defects": 120, "by_their_mass_alone": 27, "by_their_bonds_alone": 120, "in_the_pure_crystal": 320}, "8 THz": {"by_the_defects": 130, "by_their_mass_alone": 46, "by_their_bonds_alone": 130, "in_the_pure_crystal": 670}}}, "lowest_resonance": {"frequency_THz": 3.0}, "the_guest's_neighbours": [{"to": "1 Hf", "distance_Å": 2.45, "stretching_constant_eV_per_Å2": 12.6}, {"to": "1 Hf", "distance_Å": 2.45, "stretching_constant_eV_per_Å2": 11.3}, {"to": "1 O", "distance_Å": 2.65, "stretching_constant_eV_per_Å2": 4.2}, {"to": "1 Hf", "distance_Å": 2.66, "stretching_constant_eV_per_Å2": 4.6}, {"to": "1 O", "distance_Å": 2.75, "stretching_constant_eV_per_Å2": 3.8}, {"to": "1 O"}], "O's_neighbours_in_the_pure_crystal": [{"to": "1 Hf", "distance_Å": 2.03, "stretching_constant_eV_per_Å2": 7.2}, {"to": "1 Hf", "distance_Å": 2.04, "stretching_constant_eV_per_Å2": 6.7}, {"to": "1 Hf", "distance_Å": 2.12, "stretching_constant_eV_per_Å2": 4.1}, {"to": "1 O", "distance_Å": 2.52, "stretching_constant_eV_per_Å2": 4.6}, {"to": "1 O", "distance_Å": 2.56, "stretching_constant_eV_per_Å2": 4.5}], "principal_stiffnesses_against_moving_that_atom_alone_eV_per_Å2": {"Se": [8.7, 11.8, 30.9], "O in the pure crystal": [4.8, 14.6, 26.2]}}}, "structure": {"host": {"cell_in_Å": {"r²SCAN": {"a": 5.09, "b": 5.158, "c": 5.266, "β": 99.473}, "HSE06": {"a": 5.091, "b": 5.147, "c": 5.263, "β": 99.523}, "PBEsol": {"a": 5.075, "b": 5.156, "c": 5.243, "β": 99.625}}, "sites_in_r²SCAN": [["Hf", "4e", 0.2237, 0.0417, 0.2922], ["O", "4e", 0.0523, 0.7422, 0.5209], ["O", "4e", 0.4295, 0.1655, 0.6568]], "starting_structure": "a measured one from the Crystallography Open Database"}, "the_guest's_place_in_r²SCAN_as_fractions_of_the_cell": [0.4, 0.087, 0.781], "nearby_atoms_in_r²SCAN_in_Å_from_the_guest_with_x_along_a_and_y_in_the_plane_of_a_and_b": [["Se", 0.0, 0.0, 0.0], ["Hf", -1.09, 2.18, 0.16], ["Hf", 2.28, -0.78, -0.37], ["Hf", -0.48, -0.29, -2.58], ["O", 1.05, -2.45, 0.21], ["O", -2.05, 0.93, -1.59], ["O", -0.37, 1.57, 2.25], ["O", -1.59, -1.87, -1.41], ["O", 1.32, -1.27, -2.27], ["O", -2.58, 0.87, 1.06], ["O", -2.01, -1.71, 1.24], ["Hf", -1.32, -0.2, 2.62], ["O", 2.69, 0.77, 1.04], ["O", 0.76, 2.98, 0.34], ["O", 0.42, -1.27, 2.86], ["Hf", -3.08, -0.64, -0.38], ["Hf", -0.85, -3.26, 0.04], ["O", 0.68, 1.26, -3.17]]}, "notes": {"on all the methods": ["These values are for this defect alone, spread at random, with no clusters or precipitates. The higher concentrations may be far more than the crystal can dissolve.", "In r²SCAN the guest has moved 0.8 Å off the site of the O that it replaces, so it isn't a plain substitution.", "Spin–orbit coupling is left out.", "In r²SCAN, the added resistivity at 1e20 per cm³ changes by 0.77% without the finest mesh of wavevectors, by relaxation times, and by 0.69% if the second neighbours' own force constants come from the strain alone.", "One of the pure crystal's shear moduli can be found from its long waves in two ways, which elasticity requires to agree. As speeds of sound, they differ by 9% in r²SCAN, probably from errors in the supercell's most distant force constants. ", "The fit of r²SCAN's third-order constants leaves 9.4% of the cubic forces unexplained, against 3 to 6% in most of our crystals, so the pure crystal's scattering is less sure.", "The pure crystal's own force constants and scattering rates were calculated once beforehand, in 731 core-hours, which the runs below leave out."]}, "run_times": ["r²SCAN relaxation in VASP (72 atoms): 793 s on 16 vCPUs (AMD EPYC).", "r²SCAN force constants in VASP, 5 runs (72 atoms): 1,625 to 1,994 s each on 16 vCPUs (AMD EPYC).", "the change in the force constants, and the supercell's stability, 4 runs: 2 s each on 4 vCPUs (AMD EPYC).", "r²SCAN relaxation in VASP (144 atoms): 1,353 s on 32 vCPUs (AMD EPYC).", "r²SCAN force constants in VASP, 8 runs (144 atoms): 1,608 to 2,898 s each on 32 vCPUs (AMD EPYC, Intel Xeon).", "the T-matrix, and the Boltzmann equation in phono3py, 3 runs: 172 to 201 s each on 16 vCPUs (AMD EPYC, Intel Xeon).", "the scattering's phase shifts, for any resonances, 3 runs: 66 to 81 s each on 16 vCPUs (Intel Xeon).", "HSE06 relaxation in VASP (72 atoms): 1,538 s on 16 vCPUs (AMD EPYC).", "HSE06 force constants in VASP, 16 runs (72 atoms): 1,741 to 3,551 s each on 16 vCPUs (AMD EPYC, Intel Xeon).", "PBEsol relaxation in VASP (72 atoms): 175 s on 16 vCPUs (AMD EPYC).", "PBEsol force constants in VASP, 2 runs (72 atoms): 819 to 2,340 s each on 16 vCPUs (AMD EPYC)."]}